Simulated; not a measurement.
{"material": "Os(0001) on LaScO₃(010) (orthorhombic perovskite structure)", "family": "metal films on oxides and halides", "design": {"metal": "Os(0001)", "substrate": "LaScO3(010)"}, "interface": "Os(0001) on LaScO₃(010) (orthorhombic perovskite structure)", "metal_structure": "hcp", "model": "A clean film on a clean face, at 0 K. It is strained to a common cell with at least six of its atoms to a layer, and never to a smaller one or a multiple of that, even where the two lattices match, so it usually meets the face at many different sites. The work of adhesion is the work to part them, or twice the metal's surface energy if that is less. The contact angle follows from it by the Young–Dupré equation.", "method": "r²SCAN+rVV10 with PAW, in the DFT code. The learned potential PET-MAD searched for the face's reconstruction and the film's placing, and DFT relaxed the lowest that it found, with the ceramic's lower half held and the film's outer layers rigid. There is no dipole correction. The film was laid on two reconstructions. The first is from a search of the face's smallest cell, and the second is the lowest that fits this cell from further searches, of larger cells too. The work is counted from the more stable interface, which is the second, to the lower of the two bare slabs and of the two free films. The structures, the distances and the work before the sides relax are that interface's. The ceramic's surface energy is that of the lowest reconstruction that PET-MAD found in short searches of the face's smallest cell and of larger ones, by r²SCAN+rVV10, with its own PAW datasets and a smooth cutoff centred on 540 eV. It was relaxed on the slab's top, and the underside's share was taken off, so that the value is for a slab with it on both faces. A longer search might lower it. Each material's crystal, the ceramic's surface energy and the metal's were calculated once beforehand, and aren't among this design's timed runs. The crystals are from the DFT code, and a surface energy whose method isn't given above is from the DFT code.", "check_against_measurements": {"summary": "The work of adhesion was compared with published wetting, mostly read at second hand (Harding 1970, Ogino 1973, Li 1992, Gladkikh 2015, and others). Nearly all is of liquid drops, whose works were divided by 0.78, the median ratio of the liquids' measured tensions to the calculated surface energies. On 46 pairs, changes were 0.73 J/m² off, against 0.84 for predicting none, but changes of substrate alone were no better than predicting none, and Fe, Co and Ni on silica came out about 1 J/m² too low. So the least change is supported only for a change of metal. A single contact angle, fitted to all pairs, does better, at 0.60. Pairs that reacted in the laboratory were left out, though some are allowed here, such as Ti on MgO. The angle was not scored, and the height and the barrier are unchecked. Three pairs that were found later, on Y₂O₃ and BaTiO₃, were missed by 0.4 to 0.6 J/m², and leave those figures nearly as they are. Only 16 of the listed crystals were compared, so the rest are unchecked, as are films of Sb, Bi and compounds.", "properties": {"work of adhesion": {"bar": "missed, with an error in a change of 0.73 J/m² where at most 0.45 was allowed, and 73% of signs right where 80% were needed", "least_change_taken_as_resolved": "0.8 J/m²"}}, "failed": {"a work of adhesion's change between two substrates": "an error in a change of 0.68 J/m², against a bar of 0.45 and 0.60 for predicting no change"}}, "warnings": ["This face is polar, so half of its outermost plane was moved to the slab's other side. A real one may be compensated otherwise."], "caution": "Some of these results are doubtful; see the notes after them.", "work_of_adhesion_J_per_m2": 1.21, "work_to_part_J_per_m2": 1.21, "work_to_part_before_sides_relax_J_per_m2": 1.68, "work_to_part_by_PET_MAD_J_per_m2": 0.82, "given_back_as_sides_relax_J_per_m2": {"film": 0.08, "ceramic": 0.38}, "contact_angle_degrees": 132, "metal_surface_energy_J_per_m2": 3.64, "ceramic_surface_energy_mean_of_both_faces_J_per_m2": 1.75, "first_layer_above_highest_ceramic_atom_angstrom": 2.03, "first_layer_to_nearest_ceramic_atom": {"Os–Sc": {"least_angstrom": 2.68, "mean_angstrom": 3.65, "film_atoms": 15, "film_atoms_near_the_least": 5, "near_means_within_angstrom": 0.35}, "Os–O": {"least_angstrom": 2.03, "mean_angstrom": 3.12, "film_atoms": 15, "film_atoms_near_the_least": 3, "near_means_within_angstrom": 0.35}, "Os–La": {"least_angstrom": 4.31, "mean_angstrom": 4.71, "film_atoms": 15, "film_atoms_near_the_least": 8, "near_means_within_angstrom": 0.35}}, "in_the_top_angstrom_of_a_cell_of_the_bare_face": "6 O and 3 Sc, over the 3 cells that the film spans, for the reconstruction under the film", "area_angstrom2": 98.2, "film_principal_strains": [0.0287, -0.0147], "angle_as_laid_between_film_shortest_in_plane_bond_and_face_shortest_repeat_degrees": 16.2, "k_mesh": [3, 2, 1], "electron_barrier_with_HSE06_edges_eV": 3.19, "ceramic_HSE06_gap_on_its_mesh_eV": 5.86, "barrier_range_over_the_middle_atoms_eV": 0.4, "barrier_definition": "The bulk's HSE06 conduction edge, lined up on the electrostatic potential at the slab's middle atoms, less the slab's r²SCAN+rVV10 Fermi level. The range is the span of those atoms' line-ups. That span is between single sites of a thin, relaxed slab, and isn't the mean's error. In 173 test designs the innermost atoms alone moved the mean by at most about 0.25 eV.", "crystals": ["LaScO₃ is indexed in Pnma, with a = 5.776 Å, b = 8.071 Å, c = 5.665 Å, as DFT relaxed it. It started from the Crystallography Open Database's entry 1532823, which PET-MAD relaxed first."], "structure_relaxed_by_PET_MAD": {"cell_angstrom": [[5.665, 5.776, 0.0], [-11.329, 5.776, 0.0], [0.0, 0.0, 35.87]], "elements": ["Sc", "Sc", "Sc", "O", "O", "O", "O", "O", "O", "La", "La", "La", "La", "La", "La", "O", "O", "O", "O", "O", "O", "O", "O", "O", "O", "O", "O", "Sc", "Sc", "Sc", "Sc", "Sc", "Sc", "O", "O", "O", "O", "O", "O", "La", "La", "La", "La", "La", "La", "O", "O", "O", "O", "O", "O", "O", "O", "O", "O", "O", "O", "Sc", "Sc", "Sc", "Sc", "Sc", "Sc", "O", "O", "O", "O", "O", "O", "La", "La", "La", "La", "La", "La", "O", "O", "O", "O", "O", "O", "O", "O", "O", "O", "O", "O", "Sc", "Sc", "Sc", "Sc", "Sc", "Sc", "O", "O", "O", "O", "O", "O", "La", "La", "La", "La", "La", "La", "O", "O", "O", "O", "O", "O", "O", "O", "O", "O", "O", "O", "Sc", "Sc", "Sc", "Os", "Os", "Os", "Os", "Os", "Os", "Os", "Os", "Os", "Os", "Os", "Os", "Os", "Os", "Os", "Os", "Os", "Os", "Os", "Os", "Os", "Os", "Os", "Os", "Os", "Os", "Os", "Os", "Os", "Os", "Os", "Os", "Os", "Os", "Os", "Os", "Os", "Os", "Os", "Os", "Os", "Os", "Os", "Os", "Os", "Os", "Os", "Os", "Os", "Os", "Os", "Os", "Os", "Os", "Os", "Os", "Os", "Os", "Os", "Os"], "positions_angstrom": [[-2.924, 8.755, 5.5], [2.74, 2.979, 5.5], [-2.924, 2.979, 5.5], [-4.271, 7.543, 5.837], [1.393, 1.767, 5.837], [1.393, 7.543, 5.837], [-3.883, 10.283, 5.894], [1.782, 4.508, 5.894], [-3.883, 4.508, 5.894], [-2.969, 6.034, 7.429], [-8.633, 6.034, 7.429], [2.696, 6.034, 7.429], [-5.485, 9.017, 7.424], [0.179, 3.242, 7.424], [-5.485, 3.242, 7.424], [-2.118, 8.45, 7.278], [-7.783, 8.45, 7.278], [-2.118, 2.675, 7.278], [-6.37, 5.476, 7.501], [4.959, 5.476, 7.501], [-0.705, 5.476, 7.501], [-4.006, 10.343, 9.017], [1.659, 4.567, 9.017], [-4.006, 4.567, 9.017], [-4.473, 7.485, 8.992], [1.191, 1.709, 8.992], [1.191, 7.485, 8.992], [-2.798, 8.665, 9.463], [-8.462, 8.665, 9.463], [-2.798, 2.889, 9.463], [-5.719, 5.791, 9.402], [5.61, 5.791, 9.402], [-0.055, 5.791, 9.402], [-1.674, 6.984, 9.883], [-7.339, 6.984, 9.883], [-1.674, 1.208, 9.883], [-6.839, 4.072, 9.923], [-6.839, 9.847, 9.923], [-1.174, 4.072, 9.923], [-8.449, 5.53, 11.47], [2.88, 5.53, 11.47], [-2.785, 5.53, 11.47], [-0.055, 8.411, 11.471], [-5.719, 8.411, 11.471], [-0.055, 2.636, 11.471], [-3.376, 8.834, 11.447], [2.289, 3.058, 11.447], [-3.376, 3.058, 11.447], [-5.114, 5.961, 11.461], [-10.779, 5.961, 11.461], [0.55, 5.961, 11.461], [-6.822, 4.068, 13.063], [-6.822, 9.844, 13.063], [-1.158, 4.068, 13.063], [-1.675, 6.956, 13.063], [-7.339, 6.956, 13.063], [-1.675, 1.18, 13.063], [-5.665, 5.776, 13.481], [0.0, 0.0, 13.481], [0.0, 5.776, 13.481], [-2.832, 8.664, 13.481], [2.832, 2.888, 13.481], [-2.832, 2.888, 13.481], [-4.497, 7.468, 13.924], [1.164, 1.696, 13.921], [1.154, 7.48, 13.916], [-3.989, 10.363, 13.893], [1.674, 4.582, 13.908], [-3.993, 4.588, 13.913], [-2.914, 6.034, 15.521], [-8.548, 6.029, 15.493], [2.782, 6.018, 15.508], [-5.588, 8.907, 15.5], [0.042, 3.137, 15.492], [-5.602, 3.148, 15.498], [-2.265, 8.474, 15.511], [-7.92, 8.455, 15.515], [-2.324, 2.677, 15.517], [-6.221, 5.563, 15.528], [5.097, 5.562, 15.506], [-0.552, 5.588, 15.494], [-3.991, 10.377, 17.017], [1.702, 4.6, 17.098], [-3.994, 4.619, 17.141], [-4.504, 7.475, 17.097], [1.105, 1.749, 17.129], [1.071, 7.534, 17.205], [-2.864, 8.696, 17.533], [-8.444, 8.632, 17.554], [-2.857, 2.895, 17.542], [-5.693, 5.795, 17.583], [-0.0, -0.024, 17.515], [-0.007, 5.75, 17.485], [-1.686, 6.952, 17.956], [-7.412, 6.898, 17.999], [-1.747, 1.116, 17.916], [-6.828, 4.07, 18.066], [-6.762, 9.806, 18.032], [-1.137, 4.023, 17.823], [-8.427, 5.452, 19.672], [2.893, 5.434, 19.549], [-2.86, 5.64, 19.558], [-0.088, 8.299, 19.495], [-5.638, 8.405, 19.703], [0.064, 2.722, 19.366], [-3.45, 8.979, 19.505], [2.325, 3.137, 19.534], [-3.469, 3.165, 19.593], [-5.172, 6.102, 19.598], [-10.674, 5.91, 19.496], [-1.459, 7.034, 20.897], [1.515, 7.11, 21.731], [-6.123, 9.662, 21.663], [0.616, 5.786, 19.508], [-1.277, 4.154, 20.871], [-9.282, 5.838, 21.864], [-1.364, 1.254, 20.85], [-2.63, 2.65, 21.394], [-11.228, 5.759, 21.479], [-0.147, 5.758, 21.466], [-3.358, 8.862, 23.946], [-1.442, 10.804, 23.952], [-4.032, 11.596, 23.879], [-6.804, 12.419, 23.938], [-9.486, 13.084, 23.848], [-12.098, 13.965, 23.933], [0.414, 12.727, 23.931], [-2.241, 13.541, 23.96], [-4.901, 14.321, 23.958], [-7.522, 15.091, 23.97], [-10.16, 15.855, 23.923], [-6.038, 9.65, 23.795], [-3.025, 16.209, 23.936], [-5.644, 16.906, 24.068], [-8.297, 17.767, 23.935], [-1.844, 9.274, 26.039], [0.048, 11.198, 26.033], [-2.598, 11.975, 26.03], [-5.234, 12.727, 26.008], [-7.919, 13.525, 26.02], [-10.529, 14.278, 25.995], [1.931, 13.125, 26.032], [-0.706, 13.922, 26.003], [-3.356, 14.677, 26.037], [-5.99, 15.396, 26.102], [-8.648, 16.227, 26.041], [-4.501, 10.056, 25.976], [-7.112, 10.805, 25.99], [-9.744, 11.595, 26.053], [-6.77, 18.161, 26.056], [-3.362, 8.894, 28.214], [-1.474, 10.82, 28.214], [-4.117, 11.59, 28.214], [-6.761, 12.36, 28.214], [-9.404, 13.13, 28.214], [-12.048, 13.9, 28.214], [0.414, 12.745, 28.214], [-2.229, 13.515, 28.214], [-4.873, 14.285, 28.214], [-7.516, 15.055, 28.214], [-10.16, 15.825, 28.214], [-6.006, 9.664, 28.214], [-2.984, 16.21, 28.214], [-5.628, 16.98, 28.214], [-8.271, 17.75, 28.214], [-1.852, 9.279, 30.37], [0.037, 11.205, 30.37], [-2.607, 11.975, 30.37], [-5.25, 12.745, 30.37], [-7.894, 13.515, 30.37], [-10.537, 14.285, 30.37], [1.925, 13.13, 30.37], [-0.718, 13.9, 30.37], [-3.362, 14.67, 30.37], [-6.006, 15.44, 30.37], [-8.649, 16.21, 30.37], [-4.495, 10.049, 30.37], [-7.138, 10.82, 30.37], [-9.782, 11.59, 30.37], [-6.761, 18.136, 30.37]]}, "structure_relaxed_by_DFT": {"cell_angstrom": [[5.665, 5.776, 0.0], [-11.329, 5.776, 0.0], [0.0, 0.0, 35.87]], "elements": ["Sc", "Sc", "Sc", "O", "O", "O", "O", "O", "O", "La", "La", "La", "La", "La", "La", "O", "O", "O", "O", "O", "O", "O", "O", "O", "O", "O", "O", "Sc", "Sc", "Sc", "Sc", "Sc", "Sc", "O", "O", "O", "O", "O", "O", "La", "La", "La", "La", "La", "La", "O", "O", "O", "O", "O", "O", "O", "O", "O", "O", "O", "O", "Sc", "Sc", "Sc", "Sc", "Sc", "Sc", "O", "O", "O", "O", "O", "O", "La", "La", "La", "La", "La", "La", "O", "O", "O", "O", "O", "O", "O", "O", "O", "O", "O", "O", "Sc", "Sc", "Sc", "Sc", "Sc", "Sc", "O", "O", "O", "O", "O", "O", "La", "La", "La", "La", "La", "La", "O", "O", "O", "O", "O", "O", "O", "O", "O", "O", "O", "O", "Sc", "Sc", "Sc", "Os", "Os", "Os", "Os", "Os", "Os", "Os", "Os", "Os", "Os", "Os", "Os", "Os", "Os", "Os", "Os", "Os", "Os", "Os", "Os", "Os", "Os", "Os", "Os", "Os", "Os", "Os", "Os", "Os", "Os", "Os", "Os", "Os", "Os", "Os", "Os", "Os", "Os", "Os", "Os", "Os", "Os", "Os", "Os", "Os", "Os", "Os", "Os", "Os", "Os", "Os", "Os", "Os", "Os", "Os", "Os", "Os", "Os", "Os", "Os"], "positions_angstrom": [[-2.924, 8.755, 5.5], [2.74, 2.979, 5.5], [-2.924, 2.979, 5.5], [-4.271, 7.543, 5.837], [1.393, 1.767, 5.837], [1.393, 7.543, 5.837], [-3.883, 10.283, 5.894], [1.782, 4.508, 5.894], [-3.883, 4.508, 5.894], [-2.969, 6.034, 7.429], [-8.633, 6.034, 7.429], [2.696, 6.034, 7.429], [-5.485, 9.017, 7.424], [0.179, 3.242, 7.424], [-5.485, 3.242, 7.424], [-2.118, 8.45, 7.278], [-7.783, 8.45, 7.278], [-2.118, 2.675, 7.278], [-6.37, 5.476, 7.501], [4.959, 5.476, 7.501], [-0.705, 5.476, 7.501], [-4.006, 10.343, 9.017], [1.659, 4.567, 9.017], [-4.006, 4.567, 9.017], [-4.473, 7.485, 8.992], [1.191, 1.709, 8.992], [1.191, 7.485, 8.992], [-2.798, 8.665, 9.463], [-8.462, 8.665, 9.463], [-2.798, 2.889, 9.463], [-5.719, 5.791, 9.402], [5.61, 5.791, 9.402], [-0.055, 5.791, 9.402], [-1.674, 6.984, 9.883], [-7.339, 6.984, 9.883], [-1.674, 1.208, 9.883], [-6.839, 4.072, 9.923], [-6.839, 9.847, 9.923], [-1.174, 4.072, 9.923], [-8.449, 5.53, 11.47], [2.88, 5.53, 11.47], [-2.785, 5.53, 11.47], [-0.055, 8.411, 11.471], [-5.719, 8.411, 11.471], [-0.055, 2.636, 11.471], [-3.376, 8.834, 11.447], [2.289, 3.058, 11.447], [-3.376, 3.058, 11.447], [-5.114, 5.961, 11.461], [-10.779, 5.961, 11.461], [0.55, 5.961, 11.461], [-6.822, 4.068, 13.063], [-6.822, 9.844, 13.063], [-1.158, 4.068, 13.063], [-1.675, 6.956, 13.063], [-7.339, 6.956, 13.063], [-1.675, 1.18, 13.063], [-5.665, 5.776, 13.481], [0.0, 0.0, 13.481], [0.0, 5.776, 13.481], [-2.832, 8.664, 13.481], [2.832, 2.888, 13.481], [-2.832, 2.888, 13.481], [-4.494, 7.472, 13.921], [1.167, 1.7, 13.92], [1.16, 7.482, 13.916], [-3.995, 10.364, 13.891], [1.668, 4.584, 13.909], [-3.996, 4.591, 13.912], [-2.911, 6.037, 15.514], [-8.543, 6.033, 15.481], [2.779, 6.03, 15.496], [-5.59, 8.917, 15.488], [0.04, 3.141, 15.485], [-5.604, 3.155, 15.493], [-2.273, 8.495, 15.506], [-7.928, 8.482, 15.513], [-2.331, 2.715, 15.514], [-6.211, 5.596, 15.524], [5.103, 5.594, 15.504], [-0.547, 5.612, 15.496], [-3.997, 10.382, 17.014], [1.703, 4.61, 17.116], [-3.997, 4.634, 17.156], [-4.511, 7.491, 17.123], [1.115, 1.756, 17.138], [1.089, 7.533, 17.19], [-2.866, 8.706, 17.518], [-8.442, 8.634, 17.544], [-2.855, 2.91, 17.532], [-5.699, 5.809, 17.571], [0.014, -0.013, 17.5], [-0.013, 5.765, 17.48], [-1.69, 6.955, 17.94], [-7.433, 6.887, 17.968], [-1.727, 1.135, 17.881], [-6.829, 4.073, 18.017], [-6.761, 9.813, 18.005], [-1.142, 4.036, 17.818], [-8.413, 5.462, 19.659], [2.9, 5.457, 19.464], [-2.894, 5.658, 19.546], [-0.109, 8.338, 19.479], [-5.629, 8.424, 19.687], [0.08, 2.74, 19.357], [-3.433, 8.992, 19.495], [2.343, 3.139, 19.535], [-3.493, 3.156, 19.578], [-5.216, 6.103, 19.596], [-10.677, 5.895, 19.505], [-1.454, 7.047, 20.892], [1.517, 7.141, 21.774], [-6.115, 9.662, 21.682], [0.627, 5.821, 19.491], [-1.283, 4.172, 20.824], [-9.3, 5.837, 21.896], [-1.382, 1.256, 20.807], [-2.618, 2.672, 21.349], [-11.253, 5.774, 21.466], [-0.14, 5.761, 21.407], [-3.354, 8.822, 23.943], [-1.437, 10.766, 23.952], [-4.036, 11.556, 23.887], [-6.807, 12.385, 23.934], [-9.464, 13.051, 23.847], [-12.097, 13.914, 23.938], [0.431, 12.679, 23.93], [-2.242, 13.513, 23.946], [-4.9, 14.291, 23.954], [-7.526, 15.054, 23.971], [-10.157, 15.823, 23.919], [-6.025, 9.62, 23.803], [-3.022, 16.172, 23.942], [-5.636, 16.866, 24.039], [-8.276, 17.725, 23.929], [-1.846, 9.241, 26.02], [0.045, 11.165, 26.014], [-2.599, 11.944, 26.018], [-5.238, 12.692, 26.006], [-7.903, 13.479, 26.024], [-10.527, 14.245, 26.0], [1.93, 13.092, 26.018], [-0.71, 13.88, 25.989], [-3.354, 14.641, 26.028], [-5.996, 15.379, 26.07], [-8.649, 16.186, 26.034], [-4.497, 10.018, 25.98], [-7.116, 10.777, 25.996], [-9.755, 11.563, 26.039], [-6.762, 18.116, 26.043], [-3.366, 8.866, 28.155], [-1.478, 10.791, 28.155], [-4.122, 11.561, 28.155], [-6.765, 12.331, 28.155], [-9.409, 13.101, 28.155], [-12.052, 13.871, 28.155], [0.41, 12.716, 28.155], [-2.234, 13.486, 28.155], [-4.877, 14.256, 28.155], [-7.52, 15.027, 28.155], [-10.164, 15.797, 28.155], [-6.01, 9.636, 28.155], [-2.989, 16.182, 28.155], [-5.632, 16.952, 28.155], [-8.276, 17.722, 28.155], [-1.856, 9.251, 30.311], [0.032, 11.176, 30.311], [-2.611, 11.946, 30.311], [-5.255, 12.716, 30.311], [-7.898, 13.486, 30.311], [-10.542, 14.256, 30.311], [1.92, 13.101, 30.311], [-0.723, 13.871, 30.311], [-3.366, 14.642, 30.311], [-6.01, 15.412, 30.311], [-8.653, 16.182, 30.311], [-4.499, 10.021, 30.311], [-7.143, 10.791, 30.311], [-9.786, 11.561, 30.311], [-6.765, 18.107, 30.311]]}, "notes_on_the_results": {"warnings": ["The lowest reconstruction that was found lies 0.06 J/m² below the bare slab to which the work to part is counted, but doesn't fit this cell. So the work may be up to that much too high. The searches were short, so there may be lower ones."]}, "run_times": ["search of a film's placings with PET-MAD (180 atoms): 201 s on 16 vCPUs (AMD EPYC).", "r²SCAN+rVV10 relaxation of a slab, 6 runs (60 to 180 atoms): 52 to 1,470 s each on 16 vCPUs (AMD EPYC).", "r²SCAN+rVV10 single point of a bare slab, 2 runs (120 atoms): 65 to 89 s each on 16 vCPUs (AMD EPYC).", "r²SCAN+rVV10 single point of a bare film in the DFT code, 2 runs (60 atoms): 144 to 163 s each on 16 vCPUs (Intel Xeon).", "r²SCAN+rVV10 single point of a joined cell, 2 runs (180 atoms): 147 to 224 s each on 32 vCPUs (Intel Xeon).", "r²SCAN+rVV10 single point of a crystal (20 atoms): 7 s on 16 vCPUs (AMD EPYC).", "HSE06 single point of a crystal (20 atoms): 34 s on 16 vCPUs (Intel Xeon).", "search of a film's placings with PET-MAD (180 atoms): 225 s on 16 vCPUs (AMD EPYC).", "r²SCAN+rVV10 relaxation of a joined cell (180 atoms): 617 s on 32 vCPUs (Intel Xeon).", "r²SCAN+rVV10 relaxation of a bare slab, 2 runs (120 atoms): 107 to 885 s each on 16 vCPUs (AMD EPYC, Intel Xeon).", "r²SCAN+rVV10 relaxation of a bare film in the DFT code, 2 runs (60 atoms): 186 to 399 s each on 16 vCPUs (Intel Xeon)."]}